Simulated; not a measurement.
{"material": "F-43m BN(110) on Fm-3m Cu(110)", "what": "A dielectric film's permittivity, and the inverse capacitance of its ideal interface, calculated in r²SCAN+rVV10", "check_against_measurements": "The interface capacitance from this method failed its check against measurements, so it is only an ideal, abrupt interface's and shouldn't be taken for a real device's. On six measured capacitors it did worse than guessing, being about 60 m²/F too low for two of amorphous Al₂O₃, for which sapphire stood in, and from 7 too low to 9 too high for the others. The permittivities were far better than guessing, but also missed the bars that were set beforehand: the static one through a few crystals with soft modes, and the electronic one narrowly.", "cell": {"method": "Both lattices are from r²SCAN+rVV10 in VASP, and the electrode is strained to fit the film. This is the pair's smallest fit, whose faces needn't be those that would grow. The learned potential PET-MAD, with D3's dispersion, relaxed 32 placings and chose the endings and how the two lie. r²SCAN+rVV10 in our DFT code then relaxed the stack to 0.01 eV/Å, within any symmetry that it nearly had, and with the electrode's last 3 Å held where that potential left it. The DFT runs have no spin. It wasn't searched for unstable modes, and nothing tests whether the two would react.", "film": {"bulk_lattice_lengths_A": [3.611, 3.611, 3.611], "atoms": 34, "thickness_between_outer_atoms_A": 20.4, "plane_at_the_interface_before_relaxing": "1 B and 1 N"}, "electrode": {"bulk_lattice_lengths_A": [3.569, 3.569, 3.569], "atoms": 8, "thickness_between_outer_atoms_A": 8.6, "plane_at_the_interface_before_relaxing": "1 Cu", "strain_in_the_plane": "+1.1% and +1.1%"}, "shortest_distance_across": "2.02 Å, from the electrode's Cu to the film's N"}, "definitions": "The permittivity is along the film's normal. For a film of thickness t, 1/C per area is t/(ε ε₀) plus this one interface's inverse capacitance, and a capacitor's other interface adds its own. t counts from where the film would begin if all its atoms had the density of its middle, and each Å by which that plane is moved into the film adds 11.29/ε m²/F. A negative value only means that the film acts thinner than t. The added oxide thickness is the same quantity in Å of SiO₂. The electrode's imperfect screening is included. A small part of that, the Fermi level's rise within its bands, was worked out from its levels outside the program. Here t counts from 0.96 Å above the electrode's highest atom. Our DFT code's own output counts t from the input's dielectric_boundary, midway between the two sides, and lacks that small part, so it prints another value.", "with_relaxed_ions": {"method": "r²SCAN+rVV10, on 10×7 k-points with 0.15 eV of Gaussian smearing. A charged sheet over the film draws in 3×10¹² electrons per cm², and the values come from a straight line through the potential's change in the film. The ions relax in its field, at 0 K, with the film free along its normal and in shear but clamped in its plane. Constant forces cancel those that the first relaxation left.", "program": "Our DFT code (PAW, 500 eV)", "known_error": "The permittivity was a median of 4% from measurements at room temperature, on 39 crystals, but four of the five measured above 30 came out 18 to 110% too high. The inverse capacitance failed its check, and in trials on about 40 stacks a thicker film, a tighter relaxation or an electrode's finer k-mesh moved it by up to 0.8 m²/F, but for one that then fell into another structure.", "errors_from_the_lines_bend_and_any_leak_alone": {"permittivity": 0.03, "inverse_capacitance_m2_per_F": 0.07}, "static_permittivity": 7.14, "inverse_interface_capacitance_m2_per_F": -3.8, "added_oxide_thickness_A": -1.3}, "with_frozen_ions": {"method": "r²SCAN+rVV10, on 10×7 k-points with 0.15 eV of Gaussian smearing. A charged sheet over the film draws in 3×10¹² electrons per cm², and the values come from a straight line through the potential's change in the film. The ions are frozen.", "program": "Our DFT code (PAW, 500 eV)", "known_error": "The permittivity was 5% too high on average, against 36 measured crystals. This inverse capacitance wasn't compared with measurements. A k-mesh twice as fine moved it by up to 0.3 m²/F on ten electrodes. VASP repeated it within 0.5 on five of the six stacks that had a value in both codes.", "errors_from_the_lines_bend_and_any_leak_alone": {"permittivity": 0.02, "inverse_capacitance_m2_per_F": 0.1}, "electronic_permittivity": 4.48, "inverse_interface_capacitance_m2_per_F": -1.8, "added_oxide_thickness_A": -0.6}, "bulk_crystal": {"method": "The dielectric response of the film's bulk crystal in r²SCAN+rVV10, along the film's normal, at 0 K and in a fixed cell", "program": "our DFT code", "known_error": "Against measurements, the electronic value was 5% too high on average (41 crystals). The static one was a median of 5% off (43), but up to 60% too high where a mode is soft, and over three times too high in rutile.", "pressure_at_this_lattice_GPa": -1.2, "static_permittivity": 6.94, "electronic_permittivity": 4.47}, "structure": {"about": "As relaxed above. The first 34 atoms are the film's.", "cell_in_the_plane_A": [[2.553, 0.0], [0.0, 3.611]], "symbols": "B N B N B N B N B N B N B N B N B N B N B N B N B N B N B N B N B N Cu Cu Cu Cu Cu Cu Cu Cu", "positions_A": "2.55 3.75 36.37; 1.28 3.09 36.58; 1.28 2.12 35.37; 2.55 1.25 35.34; 0.00 3.93 34.02; 1.28 3.03 34.03; 1.28 2.14 32.76; 0.00 1.23 32.76; 0.00 3.94 31.48; 1.28 3.04 31.48; 1.28 2.13 30.21; 0.00 1.23 30.21; 0.00 3.94 28.93; 1.28 3.04 28.93; 1.28 2.13 27.66; 0.00 1.23 27.66; 0.00 0.33 26.38; 1.28 3.04 26.38; 1.28 2.13 25.11; 0.00 1.23 25.11; 0.00 3.94 23.83; 1.28 3.04 23.83; 1.28 2.13 22.56; 0.00 1.23 22.56; 0.00 0.33 21.28; 1.28 3.04 21.29; 1.28 2.13 20.01; 0.00 1.23 20.01; 0.00 3.93 18.74; 1.28 3.04 18.74; 1.28 2.13 17.45; 0.00 1.24 17.44; 0.00 3.84 16.27; 1.28 3.06 16.21; 2.55 0.09 6.00; 1.28 1.89 7.11; 2.55 0.09 8.41; 1.28 1.89 9.64; 2.55 0.09 10.87; 1.28 1.91 12.13; 2.55 0.12 13.36; 1.28 1.86 14.59"}, "run_times": ["structure search with the learned potential PET-MAD and D3 (42 atoms): 112 s on 16 vCPUs (AMD EPYC).", "r²SCAN+rVV10 relaxation of the stack in our DFT code (42 atoms): 93 s on 16 vCPUs (AMD EPYC).", "r²SCAN+rVV10 gating of the stack with frozen ions in our DFT code (42 atoms): 119 s on 16 vCPUs (AMD EPYC).", "r²SCAN+rVV10 gating of the stack with relaxed ions in our DFT code (42 atoms): 272 s on 16 vCPUs (AMD EPYC).", "r²SCAN+rVV10 dielectric response of the bulk crystal in our DFT code (2 atoms): 13 s on 16 vCPUs (AMD EPYC)."]}